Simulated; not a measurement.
{"material": "amorphous SiO₂/largely crystalline HfO₂ with an oxide layer of Bi, at 3.6×10¹⁴ cations/cm²", "family": "thinner and thicker dipole layers between amorphous silica and largely crystalline hafnia", "design": {"dopant": "Bi", "codopant": null, "share": 50, "cations": 4}, "added_cations_1e14_per_cm2": {"Bi": 3.63}, "method": "Learned potentials made this structure. NEP89 quenched the two films, and PET-MAD relaxed them, and then, with every mass set to 25 u, melted the middle of the stack at 5000 K, held it at 3200 K for 4.5 ps, cooled it to 1400 K in 9 ps and then to 100 K, and relaxed it. r²SCAN at 500 eV (PAW, Γ point, dipole correction) then relaxed it for up to 12 steps, towards 0.12 eV/Å. Atoms tagged 0 stayed where the potentials put them, and those tagged 2 moved as one body. The undoped stacks' and crystalline oxides' values were calculated beforehand in the DFT code, with the same PAW files. A threshold shift is the vacuum step of a blank, which is the same stack with a layer of HfO₂, less this stack's. The blank's layer has as many cations as this one. What HSE06 adds to the blank is taken from a blank with eight. No cell was tested for whether bonds still join the silica to the hafnia.", "check_against_measurements": "At this dose the method failed its check. With La, Al and Y, mean shifts from the blank were 0.165 V off, where predicting no shift gives 0.166, though the three came out in the measured order. From the stack with no layer, which wasn't the check's zero, they were 0.05 V off. The measured values were interpolated or scaled from other doses, and the other elements and quantities are unchecked at this one. No measured shift was compared for Bi.", "limits": "There is no silicon channel, gate metal or fixed charge, and the layer was put at the interface by hand. The potentials have no explicit long-range electrostatics. PET-MAD's energies favour large dipoles more than r²SCAN's do, so it probably exaggerates differences between layers. The slab's free faces can set its gap. The melt's height is fixed by an assumed volume for each oxide, which the added thickness mostly repeats.", "note": "This is one small glass. Its step scatters from glass to glass by 0.6 to 1.2 V, depending on the layer, so only the mean of many is a prediction. A state's shares are as the DFT code divides it among the atoms, and another division would give other shares.", "zero_of_the_shifts": "The blank only adds HfO₂ to HfO₂, which should shift nothing, yet its vacuum step lies 0.21 ± 0.05 V from that of the stack with no layer, for an unknown cause. So the zero of these shifts is unsure by about that much, and those from the blank were mostly more negative than the measured ones.", "threshold_shift_of_all_cells_V": {"mean": -0.483, "standard_error": 0.069, "cells": 128, "mean_from_the_stack_with_no_layer": -0.269}, "r2SCAN": {"vacuum_step_hafnia_less_silica_eV": -1.261, "slab_gap_eV": 3.212, "highest_filled_state_shares": {"O": 0.77, "Si": 0.0, "Hf": 0.05, "Bi": 0.18}, "lowest_empty_state_shares": {"O": 0.47, "Si": 0.01, "Hf": 0.08, "Bi": 0.45}, "threshold_shift_V": 0.584, "largest_force_left_eV_per_angstrom": 0.093, "dopants": {"Bi": {"effective_coordination_number": 4.33, "oxygen_bond_angstrom": 2.213, "share_of_its_oxygens_on_Si": 0.18, "share_of_its_oxygens_on_Hf": 0.94}}, "Si_O_Si_bridges": 46, "oxygens_on_one_Si": 5, "O_O_bonds": 0}, "structure_from_the_learned_potentials": {"cell_angstrom": [10.5, 10.5, 28.0], "elements": "O Si O Si O O O O O O Si O Si O O O O Si O Si O O O Si O O Si O O O O Si Si Si O O Si O Si O O O O O O O Si Si Si O Si O Si Si O Si O O O O Si O Si Si O O O O O O Si O O Hf O O O O O O O Hf O O Hf O O Hf Hf Hf Hf O O O O O Hf O O O O O Hf O Hf Hf Hf O Hf O Hf Hf O O O Hf O Hf Hf O O O O Hf O O O O O O Hf O O Hf O O Hf O O Hf Hf O O O O Bi O O O Bi O O Bi Bi", "tags": "1000110001011011010110111001100111110001110011100010011110000100000001001121121222111222111222112121122121211221121121122122122221122211211222111111111111", "positions_angstrom": [[0.849, 3.429, 10.068], [8.499, 0.38, 6.402], [6.005, 5.307, 7.995], [9.253, 5.872, 6.938], [7.03, 2.019, 11.925], [7.086, 3.57, 9.703], [2.183, 1.842, 8.183], [8.112, 10.235, 7.846], [0.698, 2.908, 6.263], [6.334, 8.768, 8.982], [9.8, 2.844, 7.11], [9.997, 5.667, 10.334], [0.983, 1.997, 9.313], [5.594, 0.103, 7.376], [3.718, 5.224, 12.258], [10.325, 0.671, 12.868], [1.512, 9.627, 7.852], [6.485, 8.018, 10.39], [10.091, 1.973, 8.446], [9.373, 7.038, 9.782], [4.616, 4.36, 9.967], [7.318, 10.379, 5.39], [6.571, 0.682, 9.939], [5.028, 5.277, 11.268], [4.692, 0.776, 11.833], [7.854, 5.862, 6.105], [1.434, 7.113, 6.088], [2.364, 7.534, 16.527], [2.692, 8.501, 9.814], [1.994, 0.681, 5.823], [9.397, 4.352, 7.476], [1.445, 8.206, 10.815], [1.179, 0.406, 12.059], [3.943, 0.599, 13.259], [1.47, 9.283, 12.011], [4.477, 7.146, 14.823], [5.011, 2.874, 6.188], [5.503, 6.865, 5.887], [4.252, 7.87, 5.895], [7.982, 7.375, 10.541], [1.959, 6.359, 13.908], [1.145, 0.902, 10.501], [9.069, 6.907, 8.201], [4.816, 9.271, 5.179], [10.494, 8.184, 10.096], [5.429, 6.812, 10.827], [7.39, 3.445, 11.301], [2.5, 8.381, 8.244], [2.096, 2.129, 6.579], [8.59, 2.023, 6.38], [2.137, 5.662, 12.47], [5.71, 4.23, 5.606], [5.738, 3.947, 8.871], [10.416, 4.302, 11.07], [1.831, 6.76, 11.353], [6.307, 0.512, 11.625], [0.962, 4.545, 12.318], [1.685, 7.072, 7.708], [0.053, 6.23, 5.97], [9.991, 10.393, 6.096], [1.025, 9.971, 6.322], [6.358, 4.593, 11.96], [6.66, 10.376, 8.558], [6.28, 5.552, 6.394], [3.852, 8.416, 7.362], [5.303, 1.534, 5.306], [3.381, 3.003, 6.154], [5.571, 2.79, 7.732], [1.128, 8.597, 5.493], [2.395, 1.024, 12.968], [5.718, 0.02, 5.753], [2.946, 6.941, 5.402], [1.288, 7.639, 18.913], [8.257, 9.702, 17.352], [6.48, 9.304, 21.001], [4.663, 1.436, 14.456], [1.213, 0.242, 19.245], [6.478, 4.058, 21.002], [1.236, 5.212, 19.099], [8.23, 3.732, 22.813], [8.23, 8.983, 22.814], [4.728, 5.172, 21.296], [4.815, 0.178, 19.209], [1.119, 9.524, 14.967], [10.039, 1.527, 18.73], [9.979, 9.306, 20.997], [1.236, 1.289, 22.761], [8.228, 10.421, 21.288], [2.942, 6.386, 18.518], [2.948, 1.359, 18.681], [6.225, 2.074, 18.805], [9.982, 1.331, 20.806], [4.73, 1.289, 22.76], [2.976, 4.059, 21.003], [8.424, 0.147, 19.133], [6.82, 8.519, 18.149], [4.73, 10.42, 21.288], [0.136, 2.382, 15.332], [1.227, 3.73, 22.821], [7.421, 2.907, 15.458], [4.709, 5.524, 19.252], [6.479, 6.582, 20.811], [2.978, 7.836, 22.392], [8.173, 5.708, 19.045], [2.978, 2.583, 22.388], [6.577, 1.105, 15.095], [9.979, 2.585, 22.389], [3.252, 0.028, 17.18], [7.946, 4.127, 16.947], [1.225, 8.983, 22.815], [1.229, 5.17, 21.295], [10.111, 6.423, 18.642], [9.512, 8.118, 17.563], [2.982, 1.336, 20.8], [8.528, 2.766, 18.349], [10.248, 0.538, 14.863], [4.725, 3.73, 22.816], [6.296, 6.573, 18.604], [2.587, 8.065, 14.676], [9.982, 4.055, 21.002], [8.222, 1.293, 22.758], [10.001, 0.385, 17.098], [1.235, 6.542, 22.764], [1.228, 10.422, 21.287], [6.716, 0.111, 13.288], [2.984, 6.586, 20.808], [2.978, 9.31, 21.006], [9.979, 6.581, 20.811], [8.231, 6.541, 22.766], [8.368, 10.422, 15.334], [5.02, 9.558, 17.531], [6.477, 1.332, 20.802], [4.73, 8.979, 22.814], [6.48, 7.833, 22.393], [9.88, 5.04, 17.026], [6.297, 3.822, 17.903], [9.979, 7.838, 22.39], [5.884, 9.568, 15.673], [4.356, 2.661, 18.778], [6.477, 2.584, 22.386], [8.231, 5.171, 21.293], [4.729, 6.539, 22.77], [1.287, 2.507, 18.025], [6.492, 0.803, 17.242], [3.971, 9.45, 13.664], [1.188, 9.192, 17.447], [6.654, 5.946, 16.63], [4.442, 7.777, 18.194], [8.991, 3.685, 11.565], [1.137, 3.892, 16.364], [3.378, 5.137, 16.951], [6.287, 9.201, 11.497], [6.027, 8.533, 13.824], [4.897, 5.193, 15.559]]}, "structure_after_r2SCAN": {"cell_angstrom": [10.5, 10.5, 28.0], "elements": "O Si O Si O O O O O O Si O Si O O O O Si O Si O O O Si O O Si O O O O Si Si Si O O Si O Si O O O O O O O Si Si Si O Si O Si Si O Si O O O O Si O Si Si O O O O O O Si O O Hf O O O O O O O Hf O O Hf O O Hf Hf Hf Hf O O O O O Hf O O O O O Hf O Hf Hf Hf O Hf O Hf Hf O O O Hf O Hf Hf O O O O Hf O O O O O O Hf O O Hf O O Hf O O Hf Hf O O O O Bi O O O Bi O O Bi Bi", "tags": "1000110001011011010110111001100111110001110011100010011110000100000001001121121222111222111222112121122121211221121121122122122221122211211222111111111111", "positions_angstrom": [[0.857, 3.428, 10.07], [8.499, 0.38, 6.402], [6.005, 5.307, 7.995], [9.253, 5.872, 6.938], [7.06, 2.065, 11.904], [7.101, 3.601, 9.692], [2.183, 1.842, 8.183], [8.112, 10.235, 7.846], [0.698, 2.908, 6.263], [6.332, 8.774, 8.983], [9.8, 2.844, 7.11], [10.032, 5.684, 10.317], [0.985, 1.999, 9.308], [5.594, 0.103, 7.376], [3.74, 5.242, 12.26], [10.372, 0.737, 12.837], [1.512, 9.627, 7.852], [6.498, 8.03, 10.392], [10.091, 1.973, 8.446], [9.39, 7.05, 9.779], [4.623, 4.367, 9.971], [7.318, 10.379, 5.39], [6.617, 0.699, 9.926], [5.043, 5.296, 11.26], [4.739, 0.818, 11.78], [7.854, 5.862, 6.105], [1.434, 7.113, 6.088], [2.488, 7.655, 16.448], [2.702, 8.519, 9.81], [1.994, 0.681, 5.823], [9.397, 4.352, 7.476], [1.46, 8.227, 10.814], [1.22, 0.43, 12.035], [3.997, 0.664, 13.21], [1.497, 9.298, 12.017], [4.544, 7.23, 14.686], [5.011, 2.874, 6.188], [5.503, 6.865, 5.887], [4.252, 7.87, 5.895], [7.996, 7.384, 10.536], [1.995, 6.404, 13.901], [1.165, 0.886, 10.471], [9.069, 6.907, 8.201], [4.816, 9.271, 5.179], [10.503, 8.202, 10.101], [5.438, 6.829, 10.823], [7.416, 3.489, 11.288], [2.5, 8.381, 8.244], [2.096, 2.129, 6.579], [8.59, 2.023, 6.38], [2.161, 5.693, 12.467], [5.71, 4.23, 5.606], [5.738, 3.947, 8.871], [10.442, 4.324, 11.066], [1.855, 6.781, 11.344], [6.352, 0.55, 11.6], [0.984, 4.578, 12.315], [1.685, 7.072, 7.708], [0.053, 6.23, 5.97], [9.991, 10.393, 6.096], [1.025, 9.971, 6.322], [6.379, 4.626, 11.952], [6.66, 10.376, 8.558], [6.28, 5.552, 6.394], [3.852, 8.416, 7.362], [5.303, 1.534, 5.306], [3.381, 3.003, 6.154], [5.571, 2.79, 7.732], [1.128, 8.597, 5.493], [2.448, 1.075, 12.906], [5.718, 0.02, 5.753], [2.946, 6.941, 5.402], [1.485, 7.839, 18.875], [8.424, 9.872, 17.31], [6.664, 9.529, 20.926], [4.729, 1.534, 14.378], [1.407, 0.438, 19.166], [6.662, 4.282, 20.927], [1.399, 5.392, 19.0], [8.414, 3.956, 22.738], [8.414, 9.207, 22.739], [4.912, 5.396, 21.221], [4.994, 0.37, 19.157], [1.228, 9.659, 14.915], [10.248, 1.698, 18.64], [10.163, 9.53, 20.922], [1.42, 1.514, 22.686], [8.412, 10.645, 21.212], [3.108, 6.551, 18.432], [3.164, 1.544, 18.588], [6.47, 2.274, 18.711], [10.166, 1.555, 20.731], [4.914, 1.514, 22.685], [3.16, 4.283, 20.928], [8.582, 0.352, 19.068], [7.013, 8.62, 18.032], [4.914, 10.644, 21.213], [0.238, 2.558, 15.251], [1.411, 3.954, 22.746], [7.368, 3.091, 15.464], [4.843, 5.679, 19.181], [6.663, 6.806, 20.736], [3.162, 8.06, 22.317], [8.395, 5.958, 18.992], [3.162, 2.807, 22.313], [6.647, 1.232, 15.041], [10.163, 2.809, 22.314], [3.432, 0.15, 17.146], [8.105, 4.33, 16.849], [1.409, 9.207, 22.74], [1.413, 5.394, 21.22], [10.292, 6.636, 18.564], [9.712, 8.308, 17.479], [3.166, 1.56, 20.725], [8.757, 2.878, 18.111], [10.367, 0.691, 14.838], [4.909, 3.954, 22.741], [6.466, 6.638, 18.508], [2.65, 8.155, 14.59], [10.166, 4.279, 20.926], [8.406, 1.517, 22.683], [10.188, 0.524, 17.031], [1.419, 6.766, 22.689], [1.412, 10.646, 21.212], [6.788, 0.172, 13.25], [3.168, 6.81, 20.733], [3.162, 9.534, 20.931], [10.163, 6.806, 20.736], [8.415, 6.766, 22.691], [8.471, 10.615, 15.291], [5.209, 9.695, 17.514], [6.661, 1.556, 20.727], [4.914, 9.203, 22.739], [6.664, 8.058, 22.318], [10.02, 5.236, 16.917], [6.667, 4.172, 18.143], [10.163, 8.062, 22.315], [5.952, 9.716, 15.618], [4.614, 2.801, 18.396], [6.661, 2.808, 22.311], [8.415, 5.396, 21.218], [4.913, 6.763, 22.695], [1.482, 2.678, 17.912], [6.671, 0.938, 17.182], [4.038, 9.534, 13.631], [1.388, 9.367, 17.377], [6.755, 6.048, 16.485], [4.627, 7.906, 18.096], [9.011, 3.731, 11.568], [1.269, 4.086, 16.266], [3.526, 5.269, 16.86], [6.316, 9.222, 11.49], [6.129, 8.618, 13.811], [4.993, 5.288, 15.419]]}, "run_times": ["melt and quench of 2 cells with the learned potential PET-MAD, 64 runs (154 atoms): 1,754 to 5,091 s each on 4 vCPUs (AMD EPYC, Intel Xeon).", "r²SCAN relaxation, 128 runs (154 atoms): 95 to 1,143 s each on 16 vCPUs (AMD EPYC, Intel Xeon).", "HSE06 single point, 4 runs (154 atoms): 344 to 1,081 s each on 16 vCPUs (AMD EPYC, Intel Xeon)."]}